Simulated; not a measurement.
{"formula": "FrAsBrF3", "space_group": "C2/m", "property": "refractive index and optical absorption", "method": {"name": "r²SCAN by independent particles, moved to HSE06's gap, without excitons, local fields, phonons or spin–orbit coupling", "program": "dft", "known_error": "In our tests on 54 crystals with direct gaps over 1.2 eV, it missed the refractive index measured below the gap by 3% on average, while Abbe numbers were about a quarter too high, and absorption near the edge was often only half the measured."}, "notes": ["Local fields, which are strong in a molecule or a molecular ion, would lower the index most along its bonds, and can halve the birefringence.", "The onsets rest on HSE06's gap, which is too narrow in such halides, and leave out excitons, which lower a real edge and so take back part of that error. In our tests on five, that gap lay from 1.5 eV under the measured edge of absorption to 0.3 above it.", "Coordinates of k are in the reciprocal axes of the conventional cell.", "The remaining notes are on the crystal's structure and ground state.", "Nearly all the compounds of Fr from which the hull is built are copies of like elements' compounds, so a missing competing phase is likelier than usual.", "The gap of a halide in r²SCAN is typically 25 to 35% too narrow, by our tests."], "caution": "Some of these results are doubtful; see the notes after them.", "structure": {"cell": {"a": 14.919, "b": 5.255, "c": 8.776, "beta": 120.56}, "sites": [["Fr", "4i", 0.0725, 0, 0.3274], ["As", "4i", 0.2993, 0, 0.8948], ["Br", "4i", 0.3486, 0, 0.2856], ["F", "4i", 0.2986, 0, 0.6901], ["F", "8j", 0.1047, 0.2619, 0.0234]], "relaxed_in": "r²SCAN", "starting_structure": "a guess, made by putting other elements into another crystal's structure, with its cell estimated from like compounds, by learned potentials and a fit to DFT's volumes"}, "values": {"refractive_index_at_long_wavelengths": 1.72, "electronic_permittivity": 2.94, "refractive_index_at_589_nm": 1.75, "refractive_index_at_589_nm_by_polarisation": {"along a": 1.66, "along b": 1.79, "perpendicular to the ab plane": 1.81}, "birefringence_at_long_wavelengths": 0.126, "birefringence_at_589_nm": 0.147, "abbe_number": 28, "onset_of_direct_absorption_at_1_per_μm_eV": 5.03, "onset_above_band_gap_eV": 0.03, "onset_of_direct_absorption_at_10_per_μm_eV": 5.41, "direct_absorption_at_589_nm_per_μm": 0, "efficiency_of_an_ideal_solar_cell_0.5_μm_thick_by_direct_absorption_percent": 0.0}, "ground_state": {"method": "r²SCAN", "program": "dft", "energy_above_hull_meV_per_atom": 0, "magnetic_order": "none"}, "notes_on_the_results": {"notes": ["Every transition is moved up by 0.72 eV, which makes the least direct gap 5.00 eV, as in HSE06. That is also its band gap.", "The transition across r²SCAN's least direct gap, at the zone-boundary point k = (0, 0, 0.5), is forbidden or nearly so: its Kane energy 2|p|²/m is under 0.01 eV. The first transition at that point whose mean Kane energy is 1 eV or more lies 0.16 eV higher.", "Some polarisation reaches 1 per μm at 5.02 eV, and at 5.45 eV all of them do, a spread of 0.43 eV. The first polarisation lies nearly perpendicular to the ab plane and the last at 9° from a, 90° apart.", "Up to 12 eV, the mean ε₂, smoothed by 0.1 eV, has peaks of 6.9 at 6.1 eV, 1.8 at 8.0 eV and 2.2 at 10.4 eV.", "Spin–orbit coupling, which is left out, narrows the least direct gap by 0.07 eV, and may move the onsets by as much.", "The remaining notes are on the crystal's structure and ground state.", "The crystal's relaxation began in space group P-1 with 12 atoms in the primitive cell, and ended within 0.03 Å of the higher symmetry of space group C2/m."]}, "run_times": {"this_property": ["HSE06 single point with band energies (12 atoms, 24 k-points, bands at 9 k-points): 27 s on 16 vCPUs (Intel Xeon).", "r²SCAN single point with independent-particle optics, 2 runs (12 atoms, 64 k-points): 41 s (1 k-point for the optics, 28 empty bands) and 19 min (55 empty bands, k·p interpolation between the k-points) on 4 vCPUs (Intel Xeon).", "Together these used 85 vCPU-minutes."]}}